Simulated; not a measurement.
{"formula": "Ba2Rh3PdBi4", "space_group": "P-4m2", "property": "Bader charges", "method": {"name": "r²SCAN+rVV10, with Bader's analysis of the density", "program": "our DFT code", "known_error": "In our tests on over 100 crystals, our DFT code's and VASP's mean charges of an element differed by 0.01 e in the median, and by about 0.3 e at most, in perchlorates, where our DFT code's match a calculation with all the electrons."}, "notes": ["Sites are numbered by element in the order of the structure's list, and are given only where an element's atoms differ by 0.05 e or more.", "A Bader charge is not an oxidation state: in a salt it's usually smaller, and in an alloy it also counts how the atoms share the space.", "Our own script averages the atoms' charges, and gives any maximum of the density on a bond between two like atoms of a non-metal or metalloid to those atoms.", "Electrons between the atoms, as in an electride, count as an atom's unless the density has a maximum there.", "The values leave out spin–orbit coupling."], "values": {"mean_charges_e": {"Ba": 1.27, "Rh": -0.71, "Pd": -0.53, "Bi": 0.03}, "charges_of_unlike_sites_e": {"Rh1": -0.6, "Rh2": -0.76}, "mean_basin_volumes_Å3": {"Ba": 26.1, "Rh": 23.1, "Pd": 22.2, "Bi": 26.6}}, "structure": {"cell": {"a": 4.859, "c": 10.585}, "sites": [["Ba", "2g", 0, 0.5, 0.246], ["Rh", "1a", 0, 0, 0], ["Rh", "2g", 0, 0.5, 0.6213], ["Pd", "1b", 0.5, 0.5, 0], ["Bi", "1c", 0.5, 0.5, 0.5], ["Bi", "1d", 0, 0, 0.5], ["Bi", "2g", 0, 0.5, 0.8768]], "relaxed_in": "r²SCAN+rVV10", "starting_structure": "a calculated one from the Alexandria database"}, "ground_state": {"method": "r²SCAN+rVV10", "program": "our DFT code", "energy_above_hull_meV_per_atom": 21, "magnetic_order": "none"}, "run_times": {"this_property": ["Our DFT code, r²SCAN+rVV10 single point with Bader charges (10 atoms, 384 k-points): 56 s on 4 vCPUs (AMD EPYC)."]}}